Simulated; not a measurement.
{"property": "energy of a planar fault", "host": "GaSb", "host_structure": "zinc-blende", "fault": "coherent twin boundary on (1 1 1)", "condition": "2×10²⁰ free holes per cm³", "series": ["The coherent twin boundary on (1 1 1) in zinc-blende GaSb, by free carriers"], "definition": "The energy is the excess over the perfect crystal, for each unit of the fault's area. The twin is a rotated one, which keeps the crystal's polarity. The carriers have a uniform background of opposite charge in place of dopants, in the neutral crystal's lattice. The smearing weakens their binding, and a deep level can draw only on the carriers of this short cell.", "method": "r²SCAN, with plane waves and PAW, in a periodic cell of 40 atoms with no vacuum, and two boundaries in its 71 Å. The stacking defines the structure, so none was searched for. The atoms and the cell relaxed along the normal, keeping the threefold symmetry. The plane waves faded out smoothly about a cutoff of 360 eV, with Gaussian smearing of 0.1 eV, and energies are taken to zero width. It was relaxed on 12×12×1 k-points, and its energy is on 23×23×2. The DFT code's search for lower electronic states ran on each final structure, and included magnetic ones. HSE06, PBEsol and LDA repeated it as single points on r²SCAN's structures, at 300, 300 and 300 eV. The structures were scaled by 0.997 for PBEsol and 0.986 for LDA, which brings the pure host to that functional's own volume. HSE06 took the coarser mesh, and its energies add r²SCAN's change from that to the finer one. There is no spin–orbit coupling, and no vibration or temperature. Neighbours are listed out to 3.24 Å, or to 1.22 times the nearest one's distance if that is more.", "known_errors": "Against measured intrinsic, I2 and single Shockley faults in 20 semiconductors, the median error was 10% (6 mJ/m²) in r²SCAN, 11% in HSE06, 18% in PBEsol and 29% in LDA. r²SCAN missed by a factor of 1.7 to 4.6 in ZnO, where it was low, and in GaN, InN, BeO, ZnS and ZnSe, where it was high. Other stackings' energies weren't checked. Cells half as long again moved 14 faults' energies by 1.2 mJ/m² (0.5%) on average, and at most by 9 (2.5%). The effect of strain or of carriers hasn't been checked against measurements.", "fault_energy_mJ_per_m2": {"r2SCAN": 22.7, "HSE06": 19.6, "PBEsol": 20.9, "LDA": 21.6}, "agreement": "The methods agree on the sign. They span 3.1, or 15% of their mean size.", "at_the_fault_r2SCAN": {"energy_for_each_cell_of_the_plane_meV": 23.0, "area_of_that_cell_ang2": 16.28, "on_the_coarser_mesh_mJ_per_m2": 22.3, "expansion_along_the_normal_ang": 0.028, "layers_by_cubic_or_hexagonal_stacking": "ccccchccccccccchcccc", "nearest_inequivalent_atoms": [{"element": "Ga", "height_ang": -4.88, "stacking": "cubic", "neighbours_ang": "4 Sb at 2.655", "bader_charge_e": 0.38}, {"element": "Sb", "height_ang": -2.23, "stacking": "cubic", "neighbours_ang": "1 Ga at 2.653, 3 Ga at 2.658", "bader_charge_e": -0.37}, {"element": "Ga", "height_ang": -1.34, "stacking": "hexagonal", "neighbours_ang": "3 Sb at 2.658, 1 Sb at 2.670", "bader_charge_e": 0.38}, {"element": "Sb", "height_ang": 1.34, "stacking": "hexagonal", "neighbours_ang": "3 Ga at 2.658, 1 Ga at 2.670", "bader_charge_e": -0.37}, {"element": "Ga", "height_ang": 2.23, "stacking": "cubic", "neighbours_ang": "1 Sb at 2.651, 3 Sb at 2.658", "bader_charge_e": 0.38}, {"element": "Sb", "height_ang": 4.88, "stacking": "cubic", "neighbours_ang": "1 Ga at 2.651, 3 Ga at 2.656", "bader_charge_e": -0.37}]}, "perfect_crystal_r2SCAN": {"space_group": "F-43m (216)", "unstrained_cell_to_which_the_indices_refer": {"a_ang": 6.132, "b_ang": 6.132, "c_ang": 6.132, "alpha": 90.0, "beta": 90.0, "gamma": 90.0}, "bulk_modulus_at_fixed_shape_and_sites_GPa": 54, "unstrained_gap_eV": 0.42, "atoms": [{"element": "Sb", "neighbours_ang": "4 Ga at 2.655", "bader_charge_e": -0.37}, {"element": "Ga", "neighbours_ang": "4 Sb at 2.655", "bader_charge_e": 0.38}]}, "structure_r2SCAN": {"space_group": "P6_3mc (186)", "cell_ang": [[4.336, 0.0, 0.0], [2.168, 3.755, 0.0], [0.0, 0.0, 70.868]], "atoms_ang": ["Ga 0.000 0.000 -0.027", "Sb 0.000 0.000 2.628", "Ga 4.336 2.504 3.515", "Sb 4.336 2.504 6.169", "Ga 2.168 1.252 7.056", "Sb 2.168 1.252 9.711", "Ga 0.000 0.000 10.598", "Sb 0.000 0.000 13.252", "Ga 4.336 2.504 14.139", "Sb 4.336 2.504 16.792", "Ga 2.168 1.252 17.684", "Sb 2.168 1.252 20.355", "Ga 4.336 2.504 21.246", "Sb 4.336 2.504 23.897", "Ga 0.000 0.000 24.784", "Sb 0.000 0.000 27.438", "Ga 2.168 1.252 28.325", "Sb 2.168 1.252 30.979", "Ga 4.336 2.504 31.866", "Sb 4.336 2.504 34.521", "Ga 0.000 0.000 35.407", "Sb 0.000 0.000 38.062", "Ga 2.168 1.252 38.949", "Sb 2.168 1.252 41.604", "Ga 4.336 2.504 42.490", "Sb 4.336 2.504 45.145", "Ga 0.000 0.000 46.032", "Sb 0.000 0.000 48.687", "Ga 2.168 1.252 49.573", "Sb 2.168 1.252 52.226", "Ga 4.336 2.504 53.118", "Sb 4.336 2.504 55.789", "Ga 2.168 1.252 56.680", "Sb 2.168 1.252 59.331", "Ga 0.000 0.000 60.218", "Sb 0.000 0.000 62.872", "Ga 4.336 2.504 63.759", "Sb 4.336 2.504 66.413", "Ga 2.168 1.252 67.300", "Sb 2.168 1.252 69.955"]}, "notes_on_the_results": {"doubts": ["In HSE06 the DFT code warned of excitonic_instability. That is a numerical caution on a cell with little or no gap, and not a finding."]}, "run_times": ["r²SCAN relaxation of the perfect crystal, in the DFT code (2 atoms): 9 s on 8 vCPUs (AMD EPYC).", "r²SCAN relaxation of a fault, with single points of it and of the perfect crystal, in the DFT code (40 atoms): 1,001 s on 16 vCPUs (Intel Xeon).", "HSE06 single points on r²SCAN's structures, in the DFT code (40 atoms): 1,643 s on 32 vCPUs (AMD EPYC 9755).", "PBEsol search for the perfect crystal's volume, in the DFT code (2 atoms): 5 s on 8 vCPUs (AMD EPYC).", "PBEsol single points on r²SCAN's structures, in the DFT code (40 atoms): 766 s on 16 vCPUs (AMD EPYC 9755).", "LDA search for the perfect crystal's volume, in the DFT code (2 atoms): 4 s on 8 vCPUs (AMD EPYC).", "LDA single points on r²SCAN's structures, in the DFT code (40 atoms): 357 s on 16 vCPUs (Intel Xeon)."]}